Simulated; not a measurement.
{"material": "amorphous SiO₂/largely crystalline HfO₂ with an oxide layer of Li, at 10.9×10¹⁴ cations/cm²", "family": "thinner and thicker dipole layers between amorphous silica and largely crystalline hafnia", "design": {"dopant": "Li", "codopant": null, "share": 50, "cations": 12}, "added_cations_1e14_per_cm2": {"Li": 10.88}, "method": "Learned potentials made this structure. NEP89 quenched the two films, and PET-MAD relaxed them, and then, with every mass set to 25 u, melted the middle of the stack at 5000 K, held it at 3200 K for 4.5 ps, cooled it to 1400 K in 9 ps and then to 100 K, and relaxed it. r²SCAN at 500 eV (PAW, Γ point, dipole correction) then relaxed it for up to 12 steps, towards 0.12 eV/Å. Atoms tagged 0 stayed where the potentials put them, and those tagged 2 moved as one body. The undoped stacks' and crystalline oxides' values were calculated beforehand in the DFT code, with the same PAW files. A threshold shift is the vacuum step of a blank, which is the same stack with a layer of HfO₂, less this stack's. The blank's layer has as many cations as this one. What HSE06 adds to the blank is taken from a blank with eight. No cell was tested for whether bonds still join the silica to the hafnia.", "check_against_measurements": "At this dose the method failed its check. With La, Al and Y, mean shifts from the blank were 0.37 V off, where predicting no shift gives 0.29, though the three came out in the measured order. From the stack with no layer, which wasn't the check's zero, they were 0.20 V off. The measured values were interpolated or scaled from other doses, and the other elements and quantities are unchecked at this one. No measured shift was compared for Li.", "limits": "There is no silicon channel, gate metal or fixed charge, and the layer was put at the interface by hand. The potentials have no explicit long-range electrostatics. PET-MAD's energies favour large dipoles more than r²SCAN's do, so it probably exaggerates differences between layers. The slab's free faces can set its gap. The melt's height is fixed by an assumed volume for each oxide, which the added thickness mostly repeats.", "note": "This is one small glass. Its step scatters from glass to glass by 0.6 to 1.2 V, depending on the layer, so only the mean of many is a prediction. A state's shares are as the DFT code divides it among the atoms, and another division would give other shares.", "zero_of_the_shifts": "The blank only adds HfO₂ to HfO₂, which should shift nothing, yet its vacuum step lies 0.41 ± 0.05 V from that of the stack with no layer, for an unknown cause. So the zero of these shifts is unsure by about that much, and those from the blank were mostly more negative than the measured ones.", "threshold_shift_of_all_cells_V": {"mean": -1.073, "standard_error": 0.085, "cells": 125, "mean_from_the_stack_with_no_layer": -0.671}, "r2SCAN": {"vacuum_step_hafnia_less_silica_eV": -0.549, "slab_gap_eV": 4.141, "highest_filled_state_shares": {"O": 0.95, "Si": 0.0, "Hf": 0.04, "Li": 0.0}, "lowest_empty_state_shares": {"O": 0.53, "Si": 0.03, "Hf": 0.29, "Li": 0.14}, "threshold_shift_V": -1.396, "largest_force_left_eV_per_angstrom": 0.083, "dopants": {"Li": {"effective_coordination_number": 3.0, "oxygen_bond_angstrom": 1.931, "share_of_its_oxygens_on_Si": 0.56, "share_of_its_oxygens_on_Hf": 0.63}}, "Si_O_Si_bridges": 40, "oxygens_on_one_Si": 16, "O_O_bonds": 0}, "structure_from_the_learned_potentials": {"cell_angstrom": [10.5, 10.5, 28.0], "elements": "O O O O O Si Si O O O O O O O Si O O Si O O O Si Si Si Si O O Si O O O Si O Si O O O O O O O Si O O O Si O Si O O Si Si O O Si O Si O O Si Si O O O Si O Si O O Si O Si Hf Hf Hf Hf Hf O O O O Hf O O Hf O Hf Hf Hf O O O O Hf O Hf O O O O O O O O O O O O O O O Hf Hf O Hf O Hf O O O Hf O Hf O O O O Hf O Hf O Hf Hf Hf O O O O O O O O O Hf O Li Li Li Li Li Li O O Li O Li O Li Li O Li Li", "tags": "111011110011111000011110100010110000011011011000010000010010110001100001212121212122212122111222111222212211211212212212111122111111212212212211111111111111111111", "positions_angstrom": [[3.062, 8.448, 12.941], [2.149, 7.618, 10.519], [2.196, 4.521, 10.154], [6.349, 4.383, 5.86], [6.842, 9.028, 9.332], [2.994, 7.274, 11.855], [2.544, 4.445, 11.75], [4.475, 6.954, 11.246], [3.03, 7.819, 6.212], [0.044, 4.913, 8.591], [10.325, 0.261, 10.186], [10.05, 4.604, 13.98], [8.042, 10.297, 11.458], [7.392, 6.438, 15.012], [0.165, 9.067, 14.19], [4.617, 9.996, 6.381], [5.6, 1.878, 5.866], [1.66, 4.864, 8.647], [2.139, 3.711, 7.615], [2.366, 5.905, 12.44], [6.812, 7.983, 11.729], [6.028, 6.667, 11.082], [2.433, 8.894, 9.565], [7.954, 4.515, 6.124], [5.739, 6.246, 15.058], [3.749, 8.804, 8.561], [10.024, 2.492, 7.546], [2.183, 3.877, 5.994], [6.43, 5.304, 11.835], [4.959, 3.397, 7.94], [9.556, 9.862, 15.114], [0.506, 3.333, 13.8], [3.728, 3.622, 5.564], [8.817, 10.15, 6.26], [9.662, 0.844, 5.529], [1.021, 2.878, 5.398], [1.15, 9.013, 8.559], [6.314, 2.861, 12.86], [6.482, 6.495, 9.518], [2.187, 6.271, 8.052], [1.525, 3.431, 12.523], [5.533, 4.214, 12.754], [5.723, 0.973, 8.339], [9.52, 8.534, 10.17], [2.678, 10.147, 10.491], [6.803, 7.678, 8.411], [1.872, 5.429, 5.585], [10.202, 9.527, 9.043], [5.679, 7.827, 7.242], [10.328, 9.447, 12.632], [5.149, 3.364, 6.312], [10.038, 2.383, 5.918], [9.385, 9.998, 7.762], [8.171, 4.303, 7.74], [5.798, 0.552, 6.757], [3.893, 1.921, 9.937], [9.48, 3.697, 8.488], [8.848, 3.365, 5.378], [10.056, 1.997, 13.741], [4.233, 8.568, 7.047], [6.722, 9.452, 10.911], [9.043, 3.266, 9.933], [7.244, 10.468, 6.377], [8.555, 5.945, 5.608], [9.135, 7.288, 6.327], [4.078, 3.989, 12.022], [5.194, 2.348, 9.145], [8.223, 7.359, 7.686], [0.26, 7.228, 6.505], [1.817, 6.752, 6.54], [8.934, 8.699, 5.526], [9.581, 9.766, 11.28], [0.916, 1.327, 22.186], [2.186, 6.483, 17.326], [3.51, 3.077, 21.101], [7.452, 6.564, 17.457], [8.759, 6.577, 21.077], [6.949, 2.396, 15.387], [2.394, 4.826, 20.805], [6.584, 8.199, 18.142], [7.639, 4.828, 20.793], [0.217, 1.029, 15.43], [4.881, 3.081, 22.574], [7.323, 10.071, 22.611], [6.175, 1.325, 22.197], [3.848, 10.091, 18.98], [3.511, 6.579, 21.098], [10.154, 4.94, 18.421], [8.757, 10.077, 21.076], [2.068, 3.074, 22.622], [0.915, 6.516, 18.778], [0.642, 5.512, 16.474], [3.011, 8.137, 16.617], [6.176, 4.827, 22.194], [10.125, 3.076, 22.552], [0.92, 4.824, 22.188], [8.745, 4.771, 16.801], [0.14, 7.489, 14.345], [3.697, 3.099, 18.861], [4.92, 1.333, 20.615], [4.921, 8.327, 20.614], [7.324, 6.577, 22.608], [2.066, 6.577, 22.614], [3.921, 1.98, 16.358], [7.64, 8.326, 20.79], [10.168, 1.33, 20.596], [1.251, 1.034, 17.221], [9.291, 1.707, 16.696], [10.168, 8.331, 20.598], [5.262, 4.973, 14.188], [4.498, 0.19, 14.111], [6.177, 8.324, 22.192], [4.675, 4.802, 18.447], [7.324, 3.078, 22.61], [0.92, 8.328, 22.185], [3.772, 6.64, 18.822], [3.509, 10.08, 21.097], [4.88, 10.08, 22.569], [3.181, 4.774, 16.974], [2.065, 10.078, 22.618], [3.683, 9.049, 14.819], [8.714, 6.348, 19.012], [2.373, 2.894, 17.094], [5.446, 10.299, 11.237], [10.126, 6.578, 22.552], [4.88, 6.578, 22.574], [0.878, 3.304, 18.425], [4.616, 8.571, 18.12], [5.149, 7.625, 14.431], [5.452, 1.068, 15.732], [6.552, 4.455, 18.077], [9.599, 6.061, 15.294], [8.757, 3.078, 21.078], [10.214, 1.435, 18.534], [2.392, 1.329, 20.802], [10.168, 4.825, 20.6], [8.881, 3.012, 18.924], [2.395, 8.331, 20.804], [4.918, 4.832, 20.615], [1.514, 9.892, 14.687], [10.124, 10.083, 22.551], [7.639, 1.326, 20.799], [9.033, 10.296, 18.799], [7.606, 2.922, 17.184], [5.042, 9.671, 16.396], [7.366, 4.254, 9.982], [7.901, 2.612, 13.782], [4.376, 0.072, 9.677], [10.017, 7.925, 18.783], [4.636, 1.344, 18.741], [7.14, 0.332, 18.919], [6.348, 1.421, 17.693], [5.423, 6.192, 16.655], [6.882, 8.032, 13.692], [9.059, 7.519, 16.726], [8.741, 9.366, 16.924], [6.369, 2.73, 10.132], [5.43, 1.788, 11.583], [3.76, 10.132, 12.1], [1.348, 2.89, 15.199], [2.173, 1.398, 10.215], [8.007, 1.916, 10.469]]}, "structure_after_r2SCAN": {"cell_angstrom": [10.5, 10.5, 28.0], "elements": "O O O O O Si Si O O O O O O O Si O O Si O O O Si Si Si Si O O Si O O O Si O Si O O O O O O O Si O O O Si O Si O O Si Si O O Si O Si O O Si Si O O O Si O Si O O Si O Si Hf Hf Hf Hf Hf O O O O Hf O O Hf O Hf Hf Hf O O O O Hf O Hf O O O O O O O O O O O O O O O Hf Hf O Hf O Hf O O O Hf O Hf O O O O Hf O Hf O Hf Hf Hf O O O O O O O O O Hf O Li Li Li Li Li Li O O Li O Li O Li Li O Li Li", "tags": "111011110011111000011110100010110000011011011000010000010010110001100001212121212122212122111222111222212211211212212212111122111111212212212211111111111111111111", "positions_angstrom": [[3.027, 8.364, 12.892], [2.122, 7.577, 10.482], [2.2, 4.491, 10.133], [6.349, 4.383, 5.86], [6.845, 9.021, 9.334], [2.963, 7.198, 11.81], [2.537, 4.376, 11.722], [4.436, 6.88, 11.181], [3.03, 7.819, 6.212], [0.044, 4.913, 8.591], [10.297, 0.239, 10.202], [9.989, 4.452, 13.867], [8.034, 10.224, 11.49], [7.342, 6.324, 14.935], [0.148, 8.918, 14.139], [4.617, 9.996, 6.381], [5.6, 1.878, 5.866], [1.66, 4.864, 8.647], [2.139, 3.711, 7.615], [2.346, 5.832, 12.416], [6.766, 7.936, 11.719], [5.996, 6.623, 11.055], [2.427, 8.874, 9.563], [7.954, 4.515, 6.124], [5.69, 6.151, 14.993], [3.749, 8.804, 8.561], [10.024, 2.492, 7.546], [2.183, 3.877, 5.994], [6.408, 5.262, 11.809], [4.959, 3.397, 7.94], [9.521, 9.716, 15.034], [0.474, 3.197, 13.71], [3.728, 3.622, 5.564], [8.817, 10.15, 6.26], [9.662, 0.844, 5.529], [1.021, 2.878, 5.398], [1.15, 9.013, 8.559], [6.318, 2.804, 12.805], [6.476, 6.482, 9.5], [2.187, 6.271, 8.052], [1.525, 3.332, 12.459], [5.519, 4.146, 12.709], [5.723, 0.973, 8.339], [9.512, 8.502, 10.132], [2.676, 10.115, 10.504], [6.803, 7.678, 8.411], [1.872, 5.429, 5.585], [10.202, 9.527, 9.043], [5.679, 7.827, 7.242], [10.35, 9.325, 12.582], [5.149, 3.364, 6.312], [10.038, 2.383, 5.918], [9.385, 9.998, 7.762], [8.171, 4.303, 7.74], [5.798, 0.552, 6.757], [3.89, 1.903, 9.924], [9.48, 3.697, 8.488], [8.848, 3.365, 5.378], [10.05, 1.847, 13.617], [4.233, 8.568, 7.047], [6.706, 9.412, 10.918], [9.056, 3.258, 9.935], [7.244, 10.468, 6.377], [8.555, 5.945, 5.608], [9.135, 7.288, 6.327], [4.071, 3.928, 11.974], [5.192, 2.342, 9.14], [8.223, 7.359, 7.686], [0.26, 7.228, 6.505], [1.817, 6.752, 6.54], [8.934, 8.699, 5.526], [9.568, 9.703, 11.272], [0.86, 1.147, 22.08], [2.139, 6.319, 17.229], [3.454, 2.897, 20.995], [7.405, 6.435, 17.366], [8.702, 6.397, 20.971], [6.952, 2.203, 15.292], [2.338, 4.645, 20.699], [6.552, 8.072, 18.051], [7.583, 4.648, 20.687], [0.181, 0.894, 15.339], [4.825, 2.901, 22.468], [7.267, 9.891, 22.505], [6.119, 1.145, 22.091], [3.783, 9.914, 18.87], [3.455, 6.398, 20.992], [10.11, 4.772, 18.32], [8.7, 9.896, 20.97], [2.011, 2.894, 22.516], [0.873, 6.34, 18.685], [0.59, 5.36, 16.37], [2.96, 7.977, 16.532], [6.12, 4.646, 22.088], [10.069, 2.896, 22.446], [0.864, 4.644, 22.081], [8.698, 4.614, 16.694], [0.121, 7.341, 14.277], [3.648, 2.915, 18.751], [4.864, 1.153, 20.509], [4.865, 8.147, 20.508], [7.268, 6.397, 22.502], [2.01, 6.397, 22.508], [3.904, 1.872, 16.221], [7.584, 8.146, 20.684], [10.112, 1.15, 20.49], [1.228, 0.882, 17.112], [9.266, 1.557, 16.596], [10.112, 8.151, 20.492], [5.207, 4.867, 14.148], [4.464, 0.062, 14.032], [6.121, 8.144, 22.086], [4.623, 4.627, 18.358], [7.268, 2.898, 22.504], [0.863, 8.148, 22.079], [3.715, 6.469, 18.73], [3.453, 9.9, 20.991], [4.824, 9.9, 22.463], [3.135, 4.615, 16.885], [2.009, 9.897, 22.512], [3.635, 8.936, 14.773], [8.66, 6.174, 18.906], [2.344, 2.73, 17.003], [5.437, 10.272, 11.223], [10.07, 6.398, 22.446], [4.824, 6.398, 22.468], [0.83, 3.143, 18.321], [4.57, 8.392, 18.041], [5.11, 7.519, 14.348], [5.43, 0.915, 15.654], [6.486, 4.302, 17.948], [9.558, 5.907, 15.204], [8.701, 2.898, 20.972], [10.185, 1.272, 18.432], [2.336, 1.149, 20.696], [10.112, 4.645, 20.494], [8.833, 2.84, 18.82], [2.339, 8.15, 20.698], [4.862, 4.651, 20.508], [1.487, 9.741, 14.652], [10.068, 9.902, 22.445], [7.583, 1.146, 20.693], [9.005, 10.128, 18.674], [7.571, 2.767, 17.087], [4.997, 9.526, 16.324], [7.396, 4.232, 10.07], [7.902, 2.478, 13.704], [4.362, 0.057, 9.676], [9.979, 7.753, 18.677], [4.602, 1.162, 18.651], [7.112, 0.105, 18.754], [6.305, 1.276, 17.607], [5.367, 6.1, 16.585], [6.866, 7.935, 13.692], [9.02, 7.368, 16.634], [8.728, 9.216, 16.821], [6.372, 2.716, 10.122], [5.416, 1.732, 11.564], [3.762, 10.074, 12.123], [1.296, 2.764, 15.112], [2.181, 1.374, 10.242], [8.018, 1.889, 10.434]]}, "run_times": ["melt and quench of 2 cells with the learned potential PET-MAD, 64 runs (162 atoms): 2,382 to 5,534 s each on 4 vCPUs (AMD EPYC, Intel Xeon).", "r²SCAN relaxation, 125 runs (162 atoms): 84 to 815 s each on 16 vCPUs (AMD EPYC, Intel Xeon).", "HSE06 single point, 4 runs (162 atoms): 413 to 590 s each on 16 vCPUs (AMD EPYC)."]}